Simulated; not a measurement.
{"formula": "Hf2InC", "space_group": "P6_3/mmc", "property": "cell", "units": {"volume": "Å³ per atom", "a": "Å", "c": "Å"}, "notes": ["A calculated cell leaves out zero-point and thermal expansion, unless its method names them.", "The starting structure is a calculated one from the Materials Project, with 8 atoms in the primitive cell.", "A method without structure_from relaxed the crystal itself. Its time sums all of its runs on this crystal, with any search of magnetic orders. A method with structure_from starts from that ground state, whose runs its time leaves out, and so does one with relaxed_again_from, which then relaxes the crystal by its own method. Runs on elements and free atoms, which many crystals share, are mostly left out too. Machines differ, so like runs' times can differ severalfold. K-points are counted before symmetry."], "calculated": {"the local density approximation": [{"method": "LDA", "program": "our DFT code", "values": {"volume": 16.77, "a": 3.262, "c": 14.553}, "vCPU_hours": 0.11, "longest_run": "Our DFT code, LDA single point with band energies (8 atoms, 432 k-points, bands at 150 k-points): 25 s on 4 vCPUs (Intel Xeon)"}], "GGAs": [{"method": "AM05", "program": "VASP 6.6.1", "values": {"volume": 17.2, "a": 3.286, "c": 14.715}}, {"method": "BLYP", "program": "our DFT code", "values": {"volume": 18.48, "a": 3.374, "c": 14.991}, "vCPU_hours": 0.089, "longest_run": "Our DFT code, BLYP single point with band energies (8 atoms, 432 k-points, bands at 144 k-points): 27 s on 4 vCPUs (Intel Xeon)"}, {"method": "PBE", "program": "our DFT code", "values": {"volume": 17.83, "a": 3.327, "c": 14.881}, "vCPU_hours": 0.11, "longest_run": "Our DFT code, PBE single point with band energies (8 atoms, 432 k-points, bands at 150 k-points): 27 s on 4 vCPUs (Intel Xeon)"}, {"method": "PBEsol", "program": "our DFT code", "values": {"volume": 17.22, "a": 3.289, "c": 14.7}, "vCPU_hours": 0.098, "longest_run": "Our DFT code, PBEsol single point with band energies (8 atoms, 432 k-points, bands at 150 k-points): 26 s on 4 vCPUs (Intel Xeon)"}, {"method": "revPBE", "program": "our DFT code", "values": {"volume": 18.11, "a": 3.343, "c": 14.97}, "vCPU_hours": 0.077, "longest_run": "Our DFT code, revPBE single point (8 atoms, 900 k-points): 18 s on 4 vCPUs (Intel Xeon)"}, {"method": "RPBE", "program": "our DFT code", "values": {"volume": 18.22, "a": 3.349, "c": 15.004}, "vCPU_hours": 0.092, "longest_run": "Our DFT code, RPBE single point with band energies (8 atoms, 432 k-points, bands at 150 k-points): 27 s on 4 vCPUs (Intel Xeon)"}], "GGAs with dispersion forces": [{"method": "BEEF-vdW", "program": "VASP 6.6.1", "values": {"volume": 17.87, "a": 3.327, "c": 14.912}}, {"method": "optB86b-vdW", "program": "VASP 6.6.1", "values": {"volume": 17.47, "a": 3.307, "c": 14.751}}, {"method": "optB88-vdW", "program": "VASP 6.6.1", "values": {"volume": 17.69, "a": 3.324, "c": 14.793}}, {"method": "PBE+D3", "program": "our DFT code", "values": {"volume": 17.35, "a": 3.298, "c": 14.733}, "vCPU_hours": 0.098, "longest_run": "Our DFT code, PBE+D3 single point with band energies (8 atoms, 432 k-points, bands at 150 k-points): 20 s on 4 vCPUs (Intel Xeon)"}, {"method": "rev-vdW-DF2", "program": "VASP 6.6.1", "values": {"volume": 17.5, "a": 3.31, "c": 14.761}}, {"method": "revPBE+D3", "program": "our DFT code", "values": {"volume": 17.23, "a": 3.291, "c": 14.699}, "vCPU_hours": 0.089, "longest_run": "Our DFT code, revPBE+D3 single point with band energies (8 atoms, 432 k-points, bands at 150 k-points): 27 s on 4 vCPUs (Intel Xeon)"}, {"method": "rVV10", "program": "VASP 6.6.1", "values": {"volume": 18.07, "a": 3.345, "c": 14.913}}, {"method": "vdW-DF-cx", "program": "VASP 6.6.1", "values": {"volume": 17.29, "a": 3.296, "c": 14.706}}, {"method": "vdW-DF2", "program": "VASP 6.6.1", "values": {"volume": 18.83, "a": 3.395, "c": 15.09}}, {"method": "vdW-DF3-opt2", "program": "VASP 6.6.1", "values": {"volume": 17.45, "a": 3.306, "c": 14.744}}], "meta-GGAs": [{"method": "LAK", "program": "VASP 6.6.1", "values": {"volume": 18.18, "a": 3.344, "c": 15.018}}, {"method": "MS2", "program": "VASP 6.6.1", "values": {"volume": 17.25, "a": 3.292, "c": 14.706}}, {"method": "revTPSS", "program": "VASP 6.6.1", "values": {"volume": 17.28, "a": 3.294, "c": 14.711}}, {"method": "r²SCAN", "program": "our DFT code", "values": {"volume": 17.58, "a": 3.314, "c": 14.784}, "vCPU_hours": 0.13, "longest_run": "Our DFT code, r²SCAN single point with band energies (8 atoms, 432 k-points, bands at 150 k-points): 28 s on 4 vCPUs (AMD EPYC)"}, {"method": "r²SCAN", "program": "VASP 6.6.1", "values": {"volume": 17.56, "a": 3.313, "c": 14.779}}, {"method": "r²SCAN+D3", "program": "our DFT code", "values": {"volume": 17.37, "a": 3.302, "c": 14.721}, "vCPU_hours": 0.13, "longest_run": "Our DFT code, r²SCAN+D3 single point with band energies (8 atoms, 432 k-points, bands at 150 k-points): 32 s on 4 vCPUs (Intel Xeon)"}, {"method": "r²SCAN+D4", "program": "our DFT code", "values": {"volume": 17.48, "a": 3.309, "c": 14.754}, "vCPU_hours": 0.13, "longest_run": "Our DFT code, r²SCAN+D4 single point with band energies (8 atoms, 432 k-points, bands at 150 k-points): 30 s on 4 vCPUs (Intel Xeon)"}, {"method": "r²SCAN+rVV10", "program": "our DFT code", "values": {"volume": 17.41, "a": 3.304, "c": 14.73}, "vCPU_hours": 0.18, "longest_run": "Our DFT code, r²SCAN+rVV10 single point (8 atoms, 98 k-points, spin-polarised): 17 s on 4 vCPUs (Intel Xeon)"}, {"method": "SCAN", "program": "VASP 6.6.1", "values": {"volume": 17.3, "a": 3.298, "c": 14.693}}], "hybrid functionals": [{"method": "B3LYP", "program": "our DFT code", "values": {"volume": 18.12, "a": 3.353, "c": 14.887}, "vCPU_hours": 1.2, "longest_run": "Our DFT code, B3LYP relaxation (8 atoms, 128 k-points, 6 steps): 4.2 min on 16 vCPUs (Intel Xeon)"}, {"method": "HSE06", "program": "our DFT code", "values": {"volume": 17.65, "a": 3.317, "c": 14.818}, "vCPU_hours": 0.65, "longest_run": "Our DFT code, HSE06 relaxation (8 atoms, 128 k-points, 4 steps): 1.8 min on 16 vCPUs (AMD EPYC)"}, {"method": "HSE06+D3", "program": "our DFT code", "values": {"volume": 16.98, "a": 3.277, "c": 14.611}, "vCPU_hours": 1.8, "longest_run": "Our DFT code, HSE06+D3 relaxation (8 atoms, 128 k-points, 6 steps): 6.2 min on 16 vCPUs (Intel Xeon)"}, {"method": "HSEsol", "program": "our DFT code", "values": {"volume": 17.24, "a": 3.292, "c": 14.693}, "vCPU_hours": 0.86, "longest_run": "Our DFT code, HSEsol relaxation (8 atoms, 128 k-points, 6 steps): 2.8 min on 16 vCPUs (AMD EPYC)"}, {"method": "PBE0", "program": "our DFT code", "values": {"volume": 17.63, "a": 3.316, "c": 14.808}, "vCPU_hours": 0.63, "longest_run": "Our DFT code, PBE0 relaxation (8 atoms, 128 k-points, 4 steps): 1.9 min on 16 vCPUs (AMD EPYC)"}, {"method": "r²SCAN0", "program": "our DFT code", "values": {"volume": 17.51, "a": 3.311, "c": 14.754}, "vCPU_hours": 0.69, "longest_run": "Our DFT code, r²SCAN0 relaxation (8 atoms, 128 k-points, 4 steps): 2.2 min on 16 vCPUs (AMD EPYC)"}, {"method": "r²SCANh", "program": "our DFT code", "values": {"volume": 17.56, "a": 3.314, "c": 14.77}, "vCPU_hours": 0.82, "longest_run": "Our DFT code, r²SCANh relaxation (8 atoms, 128 k-points, 4 steps): 2.6 min on 16 vCPUs (Intel Xeon)"}]}, "without_a_value": [{"methods": ["OFR2 in VASP"], "why": "Our set-up doesn't run it."}]}